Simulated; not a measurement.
{"formula": "Ag", "space_group": "Fm-3m", "property": "dilute substitutional solute", "of": {"solute": "Hf"}, "method": {"name": "r²SCAN supercell, relaxed in a fixed cell and corrected for its strain", "program": "dft", "known_error": "In pure non-magnetic metals, plain r²SCAN missed 22 measured heats of solution by 0.13 eV on average and up to 0.5, 32 changes of volume by 0.6 Å³ and up to 3.8, with transition metals' the worst, and 18 bindings with a vacancy by 0.07 eV and up to 0.2, and all three heats at saturation were 0.3 to 0.7 eV too high."}, "notes": ["One atom of Hf took the place of one of Ag in a supercell of 48 atoms that repeats every 10.1 Å, and the atoms were relaxed in the fixed cell.", "No site between the atoms was calculated. Each relaxation kept its starting symmetry, so a lower form with less would have been missed. Zero-point motion and the entropy of vibrations are left out."], "structure": {"cell": {"a": 4.105}, "sites": [["Ag", "4a", 0, 0, 0]], "relaxed_in": "r²SCAN", "starting_structure": "a measured one from the Crystallography Open Database"}, "values": {"replaces": "Ag", "heat_of_solution_from_its_element_eV": 0.56, "heat_of_solution_at_saturation_eV": 0.78, "change_of_volume_Å3_per_solute_atom": 3.4, "strongest_binding_with_a_neighbouring_vacancy_eV": -0.12}, "ground_state": {"method": "r²SCAN", "program": "dft", "energy_above_hull_meV_per_atom": 0, "magnetic_order": "none"}, "notes_on_the_results": {"notes": ["Its heat of solution is 0.56 eV, counted from hcp Hf (space group P6_3/mmc). At saturation the heat is 0.78 eV, with a chemical potential, counted from the element at 0 K, of −0.22 eV for Hf, in equilibrium with solid HfAg from the Materials Project. The higher that is, the less dissolves.", "Relaxing moves the nearest atoms: 12 Ag by 0.01 Å outwards on average. By the cell's stress and the host's bulk modulus, each atom of Hf would swell the crystal by 3.4 Å³, or 20% of a mean atom's volume. No moment was put on the solute.", "Its binding energy with a vacancy of Ag at 2.90 Å is −0.12 eV, so they repel. There the Hf moves 0.07 Å towards the empty site. That is counted from the solute and the vacancy in cells of their own, with every cell corrected for its strain."]}, "run_times": {"this_property": ["Choice of a supercell: 3 s on 16 vCPUs (AMD EPYC).", "r²SCAN single point, 3 runs (1 atom, 8,640 k-points): 38 to 40 s each on 4 vCPUs (AMD EPYC), summing to 2.0 min.", "r²SCAN single point, 6 runs: from 76 s (48 atoms, 3×3×3 k-mesh, spin-polarised) to 4.8 min (47 atoms, 180 k-points) on 16 vCPUs (AMD EPYC), summing to 15 min.", "r²SCAN relaxation in a fixed cell, 6 runs (3×3×3 k-mesh): from 33 s (48 atoms, 3 steps) to 1.9 min (47 atoms, 4 steps) on 16 vCPUs (AMD EPYC), summing to 6.1 min.", "Together these used 5.9 vCPU-hours.", "Its runs, timed or not, include those on the perfect crystal, but not any shared ones behind its elements' energies and its competing phases."]}}